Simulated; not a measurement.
{"material": "amorphous Sc₀.₅Si₀.₅O₁.₂₇N₀.₃₂ on GaN", "family": "amorphous insulators on GaN and silicon carbide", "design": {"channel": "GaN", "host": "Sc", "guest": "Si", "share": 0.5, "nitrogen": 0.2}, "what": "one periodic stack of amorphous Sc₀.₅Si₀.₅O₁.₂₇N₀.₃₂ and GaN(0001), with two interfaces", "formula": "Ga120Sc23H18N137O64Si23", "method": "Quenched from the melt with the learned potential PET-MAD, and partly relaxed in r²SCAN with the channel's inner planes held. The barriers use this stack's line-up, HSE06 edges for the channel, and dielectric-dependent PBE0 edges for the vibrating glass. The channel is two mirrored halves, whose backs are capped with hydrogen and face each other across a gap.", "check_against_measurements": {"summary": "Barriers for holes were compared with 18 photoemission values from three groups, mostly of simple oxides on GaN. A change of insulator within one group's values was 0.63 eV off, against 1.03 eV for predicting no change, but among the metal oxides alone it was hardly better than predicting no change. Barriers for electrons failed the same check (1.6 eV off, no better than no change), and oxynitrides, the interface's own dipole and the other properties are unchecked.", "properties": {"barrier for holes": {"bar": "missed, with an error in a change of 0.63 eV, where 0.5 was allowed and predicting no change gives 1.03", "least_change_taken_as_resolved": "0.65 eV"}}, "failed": {"barrier for electrons": "an error in a change of 1.63 eV, against a bar of 0.50 and 1.60 for predicting no change"}}, "known_limit": "Against 12 measured cases on GaN and SiC, ten of this method's conduction edges were within about 0.8 eV, as often high as low. MgO's was about 3 eV too low, and that of an oxide of Al and Ti 1.5 eV too high. So a change in the barrier for electrons between insulators was no better than predicting none.", "caveats": ["By our own rule, a cell is partly crystallised if its cations' strongest Bragg peak is over half a perfect crystal's. Glassy ones have 0.15 to 0.4 of it, and some lie between.", "The hybrid's gaps of these glasses can miss those of real films by about 2 eV either way. Silica's is 9.9 eV against a measured 8.9 (Afanas'ev and Stesmans, 2000), and MgO's barriers on GaN are 2.3 eV for holes and 0.1 for electrons, against a measured 1.2 and 2.8 (Supardan and colleagues, 2019)."], "against_photoemission": "This very pair wasn't compared. In the check's SiO₂ on GaN, the barrier for holes is within 0.1 eV of the median of 2 series of measurements (whose values span 1.2 eV). Nitrogen moves the valence edge, and this design may miss by another amount.", "quench_ps": 13.8, "partly_crystallised": false, "strongest_bragg_peak_of_the_cations": 0.261, "barriers_ev": {"electrons": 3.034, "holes": -0.307}, "r2scan_gap_at_one_k_point_ev": 0.921, "largest_force_left_ev_angstrom": 0.086, "structure_from_learned_potential": {"lattice_angstrom": [[9.567, 5.524, 0.0], [-9.567, 5.524, 0.0], [0.0, 0.0, 46.871]], "sites_fractional": [["Ga", 0.004, 0.5119, 0.598], ["Ga", 0.1837, 0.8332, 0.5998], ["Ga", 0.996, 0.9882, 0.5953], ["Ga", 0.1697, 0.3304, 0.5978], ["Ga", 0.3488, 0.6712, 0.6012], ["Ga", 0.3327, 0.1608, 0.5958], ["Ga", 0.5074, 0.5001, 0.5939], ["Ga", 0.6756, 0.8371, 0.5985], ["Ga", 0.5093, 0.0037, 0.5952], ["Ga", 0.6729, 0.3374, 0.5961], ["Ga", 0.8595, 0.671, 0.6016], ["Ga", 0.8461, 0.1679, 0.6017], ["N", 0.1815, 0.6664, 0.5854], ["N", 0.3407, 0.0003, 0.5838], ["N", 0.1642, 0.1616, 0.5844], ["N", 0.3386, 0.4984, 0.5858], ["N", 0.5097, 0.8354, 0.5837], ["N", 0.5005, 0.3305, 0.5843], ["N", 0.6795, 0.6677, 0.5883], ["N", 0.8351, 0.0027, 0.5831], ["N", 0.6799, 0.1719, 0.5861], ["N", 0.8362, 0.5013, 0.5823], ["N", 0.0174, 0.8313, 0.5842], ["N", 0.0061, 0.3397, 0.5871], ["Ga", 0.1688, 0.6669, 0.5437], ["Ga", 0.333, 0.9985, 0.5424], ["Ga", 0.1657, 0.1659, 0.5426], ["Ga", 0.3328, 0.5006, 0.543], ["Ga", 0.5008, 0.8328, 0.5428], ["Ga", 0.5002, 0.3322, 0.5421], ["Ga", 0.6705, 0.6687, 0.5435], ["Ga", 0.8327, 0.001, 0.5425], ["Ga", 0.6698, 0.1675, 0.5434], ["Ga", 0.8342, 0.501, 0.5421], ["Ga", 0.0022, 0.8319, 0.543], ["Ga", 0.9996, 0.3339, 0.544], ["N", 0.0, 0.5, 0.5295], ["N", 0.1667, 0.8333, 0.5295], ["N", 0.0, 0.0, 0.5295], ["N", 0.1667, 0.3333, 0.5295], ["N", 0.3333, 0.6667, 0.5295], ["N", 0.3333, 0.1667, 0.5295], ["N", 0.5, 0.5, 0.5295], ["N", 0.6667, 0.8333, 0.5295], ["N", 0.5, 0.0, 0.5295], ["N", 0.6667, 0.3333, 0.5295], ["N", 0.8333, 0.6667, 0.5295], ["N", 0.8333, 0.1667, 0.5295], ["Ga", 0.0, 0.5, 0.4878], ["Ga", 0.1667, 0.8333, 0.4878], ["Ga", 0.0, 0.0, 0.4878], ["Ga", 0.1667, 0.3333, 0.4878], ["Ga", 0.3333, 0.6667, 0.4878], ["Ga", 0.3333, 0.1667, 0.4878], ["Ga", 0.5, 0.5, 0.4878], ["Ga", 0.6667, 0.8333, 0.4878], ["Ga", 0.5, 0.0, 0.4878], ["Ga", 0.6667, 0.3333, 0.4878], ["Ga", 0.8333, 0.6667, 0.4878], ["Ga", 0.8333, 0.1667, 0.4878], ["N", 0.1667, 0.6667, 0.4741], ["N", 0.3333, 1.0, 0.4741], ["N", 0.1667, 0.1667, 0.4741], ["N", 0.3333, 0.5, 0.4741], ["N", 0.5, 0.8333, 0.4741], ["N", 0.5, 0.3333, 0.4741], ["N", 0.6667, 0.6667, 0.4741], ["N", 0.8333, 1.0, 0.4741], ["N", 0.6667, 0.1667, 0.4741], ["N", 0.8333, 0.5, 0.4741], ["N", 0.0, 0.8333, 0.4741], ["N", 1.0, 0.3333, 0.4741], ["Ga", 0.1667, 0.6667, 0.4324], ["Ga", 0.3333, 1.0, 0.4324], ["Ga", 0.1667, 0.1667, 0.4324], ["Ga", 0.3333, 0.5, 0.4324], ["Ga", 0.5, 0.8333, 0.4324], ["Ga", 0.5, 0.3333, 0.4324], ["Ga", 0.6667, 0.6667, 0.4324], ["Ga", 0.8333, 1.0, 0.4324], ["Ga", 0.6667, 0.1667, 0.4324], ["Ga", 0.8333, 0.5, 0.4324], ["Ga", 0.0, 0.8333, 0.4324], ["Ga", 1.0, 0.3333, 0.4324], ["N", 0.0, 0.5, 0.4187], ["N", 0.1667, 0.8333, 0.4187], ["N", 0.0, 0.0, 0.4187], ["N", 0.1667, 0.3333, 0.4187], ["N", 0.3333, 0.6667, 0.4187], ["N", 0.3333, 0.1667, 0.4187], ["N", 0.5, 0.5, 0.4187], ["N", 0.6667, 0.8333, 0.4187], ["N", 0.5, 0.0, 0.4187], ["N", 0.6667, 0.3333, 0.4187], ["N", 0.8333, 0.6667, 0.4187], ["N", 0.8333, 0.1667, 0.4187], ["Ga", 0.0, 0.5, 0.377], ["Ga", 0.1667, 0.8333, 0.377], ["Ga", 0.0, 0.0, 0.377], ["Ga", 0.1667, 0.3333, 0.377], ["Ga", 0.3333, 0.6667, 0.377], ["Ga", 0.3333, 0.1667, 0.377], ["Ga", 0.5, 0.5, 0.377], ["Ga", 0.6667, 0.8333, 0.377], ["Ga", 0.5, 0.0, 0.377], ["Ga", 0.6667, 0.3333, 0.377], ["Ga", 0.8333, 0.6667, 0.377], ["Ga", 0.8333, 0.1667, 0.377], ["N", 0.1667, 0.6667, 0.3633], ["N", 0.3333, 1.0, 0.3633], ["N", 0.1667, 0.1667, 0.3633], ["N", 0.3333, 0.5, 0.3633], ["N", 0.5, 0.8333, 0.3633], ["N", 0.5, 0.3333, 0.3633], ["N", 0.6667, 0.6667, 0.3633], ["N", 0.8333, 1.0, 0.3633], ["N", 0.6667, 0.1667, 0.3633], ["N", 0.8333, 0.5, 0.3633], ["N", 0.0, 0.8333, 0.3633], ["N", 1.0, 0.3333, 0.3633], ["H", 0.3333, 1.0, 0.3415], ["H", 0.1667, 0.1667, 0.3415], ["H", 0.3333, 0.5, 0.3415], ["H", 0.5, 0.8333, 0.3415], ["H", 0.6667, 0.6667, 0.3415], ["H", 0.6667, 0.1667, 0.3415], ["H", 0.8333, 0.5, 0.3415], ["H", 0.0, 0.8333, 0.3415], ["H", 1.0, 0.3333, 0.3415], ["Ga", 0.9905, 0.4984, 0.9998], ["Ga", 0.1629, 0.8363, 0.0027], ["Ga", 0.0004, 0.0026, 0.9981], ["Ga", 0.157, 0.3366, 0.9979], ["Ga", 0.33, 0.6682, 0.0024], ["Ga", 0.3277, 0.1708, 0.9999], ["Ga", 0.4961, 0.5059, 0.9996], ["Ga", 0.664, 0.8355, 0.0023], ["Ga", 0.4947, 0.0021, 0.0012], ["Ga", 0.6629, 0.3343, 1.0], ["Ga", 0.8361, 0.6739, 0.001], ["Ga", 0.828, 0.1652, 1.0], ["N", 0.1611, 0.6657, 0.0135], ["N", 0.3297, 0.0045, 0.0142], ["N", 0.1629, 0.1732, 0.013], ["N", 0.3262, 0.4988, 0.0133], ["N", 0.497, 0.8353, 0.0151], ["N", 0.4968, 0.3386, 0.0128], ["N", 0.6665, 0.6696, 0.0134], ["N", 0.8327, 0.0003, 0.0135], ["N", 0.6635, 0.1689, 0.0141], ["N", 0.8271, 0.5028, 0.0138], ["N", 0.9983, 0.8368, 0.0152], ["N", 0.9925, 0.3328, 0.0134], ["Ga", 0.1655, 0.666, 0.0557], ["Ga", 0.3333, 0.0012, 0.0559], ["Ga", 0.1659, 0.1676, 0.0548], ["Ga", 0.3319, 0.4986, 0.0553], ["Ga", 0.4999, 0.8338, 0.0563], ["Ga", 0.4997, 0.3341, 0.055], ["Ga", 0.6668, 0.6667, 0.0556], ["Ga", 0.8344, 0.0004, 0.0553], ["Ga", 0.667, 0.1673, 0.0556], ["Ga", 0.8325, 0.5002, 0.0555], ["Ga", 0.9995, 0.8342, 0.0561], ["Ga", 0.9995, 0.3329, 0.0551], ["N", 0.0, 0.5, 0.0691], ["N", 0.1667, 0.8333, 0.0691], ["N", 0.0, 0.0, 0.0691], ["N", 0.1667, 0.3333, 0.0691], ["N", 0.3333, 0.6667, 0.0691], ["N", 0.3333, 0.1667, 0.0691], ["N", 0.5, 0.5, 0.0691], ["N", 0.6667, 0.8333, 0.0691], ["N", 0.5, 0.0, 0.0691], ["N", 0.6667, 0.3333, 0.0691], ["N", 0.8333, 0.6667, 0.0691], ["N", 0.8333, 0.1667, 0.0691], ["Ga", 0.0, 0.5, 0.1108], ["Ga", 0.1667, 0.8333, 0.1108], ["Ga", 0.0, 0.0, 0.1108], ["Ga", 0.1667, 0.3333, 0.1108], ["Ga", 0.3333, 0.6667, 0.1108], ["Ga", 0.3333, 0.1667, 0.1108], ["Ga", 0.5, 0.5, 0.1108], ["Ga", 0.6667, 0.8333, 0.1108], ["Ga", 0.5, 0.0, 0.1108], ["Ga", 0.6667, 0.3333, 0.1108], ["Ga", 0.8333, 0.6667, 0.1108], ["Ga", 0.8333, 0.1667, 0.1108], ["N", 0.1667, 0.6667, 0.1245], ["N", 0.3333, 1.0, 0.1245], ["N", 0.1667, 0.1667, 0.1245], ["N", 0.3333, 0.5, 0.1245], ["N", 0.5, 0.8333, 0.1245], ["N", 0.5, 0.3333, 0.1245], ["N", 0.6667, 0.6667, 0.1245], ["N", 0.8333, 1.0, 0.1245], ["N", 0.6667, 0.1667, 0.1245], ["N", 0.8333, 0.5, 0.1245], ["N", 0.0, 0.8333, 0.1245], ["N", 1.0, 0.3333, 0.1245], ["Ga", 0.1667, 0.6667, 0.1662], ["Ga", 0.3333, 1.0, 0.1662], ["Ga", 0.1667, 0.1667, 0.1662], ["Ga", 0.3333, 0.5, 0.1662], ["Ga", 0.5, 0.8333, 0.1662], ["Ga", 0.5, 0.3333, 0.1662], ["Ga", 0.6667, 0.6667, 0.1662], ["Ga", 0.8333, 1.0, 0.1662], ["Ga", 0.6667, 0.1667, 0.1662], ["Ga", 0.8333, 0.5, 0.1662], ["Ga", 0.0, 0.8333, 0.1662], ["Ga", 1.0, 0.3333, 0.1662], ["N", 0.0, 0.5, 0.1799], ["N", 0.1667, 0.8333, 0.1799], ["N", 0.0, 0.0, 0.1799], ["N", 0.1667, 0.3333, 0.1799], ["N", 0.3333, 0.6667, 0.1799], ["N", 0.3333, 0.1667, 0.1799], ["N", 0.5, 0.5, 0.1799], ["N", 0.6667, 0.8333, 0.1799], ["N", 0.5, 0.0, 0.1799], ["N", 0.6667, 0.3333, 0.1799], ["N", 0.8333, 0.6667, 0.1799], ["N", 0.8333, 0.1667, 0.1799], ["Ga", 0.0, 0.5, 0.2216], ["Ga", 0.1667, 0.8333, 0.2216], ["Ga", 0.0, 0.0, 0.2216], ["Ga", 0.1667, 0.3333, 0.2216], ["Ga", 0.3333, 0.6667, 0.2216], ["Ga", 0.3333, 0.1667, 0.2216], ["Ga", 0.5, 0.5, 0.2216], ["Ga", 0.6667, 0.8333, 0.2216], ["Ga", 0.5, 0.0, 0.2216], ["Ga", 0.6667, 0.3333, 0.2216], ["Ga", 0.8333, 0.6667, 0.2216], ["Ga", 0.8333, 0.1667, 0.2216], ["N", 0.1667, 0.6667, 0.2353], ["N", 0.3333, 1.0, 0.2353], ["N", 0.1667, 0.1667, 0.2353], ["N", 0.3333, 0.5, 0.2353], ["N", 0.5, 0.8333, 0.2353], ["N", 0.5, 0.3333, 0.2353], ["N", 0.6667, 0.6667, 0.2353], ["N", 0.8333, 1.0, 0.2353], ["N", 0.6667, 0.1667, 0.2353], ["N", 0.8333, 0.5, 0.2353], ["N", 0.0, 0.8333, 0.2353], ["N", 1.0, 0.3333, 0.2353], ["H", 0.3333, 1.0, 0.2571], ["H", 0.1667, 0.1667, 0.2571], ["H", 0.3333, 0.5, 0.2571], ["H", 0.5, 0.8333, 0.2571], ["H", 0.6667, 0.6667, 0.2571], ["H", 0.6667, 0.1667, 0.2571], ["H", 0.8333, 0.5, 0.2571], ["H", 0.0, 0.8333, 0.2571], ["H", 1.0, 0.3333, 0.2571], ["Si", 0.8391, 0.4595, 0.6496], ["O", 0.6778, 0.894, 0.6409], ["Si", 0.0162, 0.8471, 0.948], ["O", 0.1406, 0.8393, 0.7657], ["Si", 0.0358, 0.2974, 0.7357], ["O", 0.3486, 0.0075, 0.7135], ["O", 0.2733, 0.2865, 0.807], ["O", 0.4641, 0.4675, 0.8693], ["O", 0.3764, 0.9627, 0.9069], ["O", 0.3234, 0.3774, 0.9132], ["O", 0.9515, 0.4763, 0.9617], ["O", 0.2528, 0.7377, 0.7204], ["Sc", 0.5234, 0.9006, 0.8793], ["O", 0.8505, 0.3057, 0.8494], ["O", 0.714, 0.1681, 0.792], ["Si", 0.0447, 0.6793, 0.8983], ["Si", 0.1016, 0.6919, 0.6582], ["Sc", 0.8563, 0.0823, 0.9021], ["O", 0.3605, 0.5788, 0.7046], ["Sc", 0.7714, 0.5094, 0.9375], ["N", 0.9658, 0.6064, 0.6318], ["O", 0.5504, 0.9316, 0.8208], ["O", 0.1934, 0.6638, 0.8171], ["O", 0.2845, 0.1246, 0.7653], ["O", 0.1974, 0.1562, 0.6799], ["Sc", 0.4861, 0.1728, 0.9401], ["O", 0.8787, 0.3393, 0.6454], ["Sc", 0.9331, 0.642, 0.7691], ["O", 0.3549, 0.7222, 0.863], ["O", 0.6511, 0.33, 0.9602], ["O", 0.0586, 0.7769, 0.6807], ["N", 0.2196, 0.034, 0.8687], ["Sc", 0.4634, 0.2292, 0.7281], ["Sc", 0.4511, 0.9046, 0.7266], ["O", 0.6524, 0.999, 0.9161], ["O", 0.4003, 0.3723, 0.7562], ["Si", 0.8943, 0.8853, 0.7935], ["N", 0.1306, 0.5631, 0.6733], ["O", 0.6241, 0.837, 0.9603], ["N", 0.4566, 0.2296, 0.8997], ["Sc", 0.4862, 0.5489, 0.7354], ["O", 0.6543, 0.9435, 0.7358], ["O", 0.5363, 0.4295, 0.7117], ["O", 0.832, 0.4388, 0.7728], ["Sc", 0.1789, 0.2025, 0.9385], ["N", 0.0366, 0.8259, 0.9116], ["N", 0.1457, 0.4699, 0.863], ["Si", 0.189, 0.9815, 0.784], ["N", 0.0652, 0.0047, 0.8006], ["O", 0.4972, 0.065, 0.8612], ["N", 0.9001, 0.9467, 0.6817], ["Sc", 0.3444, 0.5377, 0.8829], ["O", 0.3332, 0.1825, 0.9601], ["Sc", 0.3554, 0.8455, 0.8063], ["O", 0.9103, 0.5304, 0.9083], ["O", 0.5043, 0.5628, 0.962], ["Si", 0.2118, 0.588, 0.7063], ["O", 0.1724, 0.3045, 0.6378], ["Si", 0.471, 0.391, 0.8987], ["Si", 0.0632, 0.9613, 0.8871], ["Sc", 0.0451, 0.8202, 0.8336], ["O", 0.127, 0.3334, 0.9579], ["O", 0.1637, 0.6551, 0.9167], ["O", 0.662, 0.6287, 0.6645], ["O", 0.8963, 0.8838, 0.6271], ["Si", 0.8666, 0.0001, 0.847], ["O", 0.0445, 0.0779, 0.906], ["Sc", 0.0429, 0.4457, 0.9306], ["O", 0.4168, 0.399, 0.6541], ["O", 0.4464, 0.9029, 0.769], ["N", 0.8883, 0.7338, 0.8015], ["O", 0.4888, 0.9017, 0.6819], ["Sc", 0.1296, 0.8526, 0.722], ["O", 0.1516, 0.8326, 0.9623], ["Sc", 0.1642, 0.1472, 0.8356], ["Si", 0.3802, 0.0758, 0.882], ["Si", 0.8504, 0.9674, 0.6499], ["O", 0.6228, 0.2252, 0.7444], ["O", 0.1273, 0.2627, 0.7587], ["O", 0.9221, 0.7009, 0.7299], ["Si", 0.5165, 0.8694, 0.6498], ["O", 0.4667, 0.7019, 0.914], ["O", 0.0828, 0.0041, 0.7232], ["Sc", 0.5985, 0.4158, 0.6736], ["O", 0.5087, 0.2131, 0.6827], ["Sc", 0.6798, 0.1382, 0.8369], ["O", 0.7901, 0.1166, 0.9614], ["O", 0.883, 0.2519, 0.7488], ["Sc", 0.472, 0.5961, 0.6675], ["N", 0.4935, 0.9963, 0.9605], ["O", 0.5065, 0.9984, 0.6345], ["O", 0.6156, 0.4915, 0.9157], ["Sc", 0.6426, 0.9621, 0.7832], ["O", 0.3108, 0.1432, 0.6349], ["N", 0.0011, 0.1737, 0.8505], ["Si", 0.764, 0.2783, 0.7641], ["O", 0.6807, 0.7202, 0.7169], ["O", 0.1157, 0.4673, 0.7297], ["Sc", 0.0294, 0.3277, 0.6656], ["Sc", 0.3028, 0.8244, 0.9391], ["O", 0.9033, 0.1272, 0.6379], ["O", 0.6853, 0.3957, 0.6335], ["Sc", 0.8396, 0.7196, 0.6923], ["Si", 0.4846, 0.6823, 0.9476], ["O", 0.8311, 0.9007, 0.7625], ["Si", 0.9911, 0.3167, 0.8628], ["N", 0.0842, 0.6992, 0.8637], ["N", 0.9467, 0.9089, 0.8591], ["N", 0.0236, 0.223, 0.7032], ["Si", 0.2729, 0.2488, 0.6524], ["O", 0.8068, 0.9422, 0.8139], ["O", 0.8106, 0.5039, 0.6804], ["N", 0.0268, 0.9958, 0.959], ["O", 0.3472, 0.6839, 0.9621], ["N", 0.733, 0.0002, 0.8653], ["Si", 0.0416, 0.0778, 0.6987], ["Si", 0.2622, 0.2634, 0.7734], ["Si", 0.6913, 0.8217, 0.7424], ["O", 0.9561, 0.2885, 0.8995], ["O", 0.2235, 0.8243, 0.639], ["O", 0.5638, 0.7131, 0.7632], ["N", 0.421, 0.7016, 0.6384], ["Si", 0.1849, 0.6322, 0.8511], ["Sc", 0.3871, 0.0297, 0.6696], ["O", 0.872, 0.7009, 0.9603], ["Si", 0.6395, 0.995, 0.9503], ["O", 0.2655, 0.9614, 0.8121]]}, "structure_after_r2scan": {"lattice_angstrom": [[9.567, 5.524, 0.0], [-9.567, 5.524, 0.0], [0.0, 0.0, 46.871]], "sites_fractional": [["Ga", 0.0028, 0.5117, 0.5989], ["Ga", 0.1829, 0.8335, 0.6006], ["Ga", 0.9949, 0.989, 0.5959], ["Ga", 0.1703, 0.3309, 0.5985], ["Ga", 0.3492, 0.6713, 0.6022], ["Ga", 0.3332, 0.1624, 0.5963], ["Ga", 0.5085, 0.5022, 0.5948], ["Ga", 0.6764, 0.8388, 0.5993], ["Ga", 0.5087, 0.0039, 0.596], ["Ga", 0.6721, 0.3377, 0.5966], ["Ga", 0.8591, 0.6725, 0.6026], ["Ga", 0.8468, 0.1712, 0.6026], ["N", 0.1808, 0.6671, 0.5859], ["N", 0.3401, 0.0008, 0.5842], ["N", 0.164, 0.1619, 0.5847], ["N", 0.3391, 0.4992, 0.5861], ["N", 0.5098, 0.8361, 0.5841], ["N", 0.5007, 0.3322, 0.5844], ["N", 0.6798, 0.6696, 0.5882], ["N", 0.8352, 0.005, 0.5834], ["N", 0.6791, 0.1723, 0.5863], ["N", 0.8356, 0.502, 0.5827], ["N", 0.017, 0.8321, 0.5846], ["N", 0.0074, 0.3407, 0.5871], ["Ga", 0.1689, 0.6669, 0.5442], ["Ga", 0.333, 0.9986, 0.5429], ["Ga", 0.1654, 0.1658, 0.543], ["Ga", 0.333, 0.5008, 0.5435], ["Ga", 0.5009, 0.8329, 0.5433], ["Ga", 0.5002, 0.3327, 0.5424], ["Ga", 0.6706, 0.6689, 0.544], ["Ga", 0.8326, 0.0011, 0.5429], ["Ga", 0.6698, 0.1675, 0.5438], ["Ga", 0.8342, 0.5011, 0.5426], ["Ga", 0.0022, 0.8318, 0.5434], ["Ga", 0.9998, 0.3341, 0.5444], ["N", 0.0, 0.5, 0.5295], ["N", 0.1667, 0.8333, 0.5295], ["N", 0.0, 0.0, 0.5295], ["N", 0.1667, 0.3333, 0.5295], ["N", 0.3333, 0.6667, 0.5295], ["N", 0.3333, 0.1667, 0.5295], ["N", 0.5, 0.5, 0.5295], ["N", 0.6667, 0.8333, 0.5295], ["N", 0.5, 0.0, 0.5295], ["N", 0.6667, 0.3333, 0.5295], ["N", 0.8333, 0.6667, 0.5295], ["N", 0.8333, 0.1667, 0.5295], ["Ga", 0.0, 0.5, 0.4878], ["Ga", 0.1667, 0.8333, 0.4878], ["Ga", 0.0, 0.0, 0.4878], ["Ga", 0.1667, 0.3333, 0.4878], ["Ga", 0.3333, 0.6667, 0.4878], ["Ga", 0.3333, 0.1667, 0.4878], ["Ga", 0.5, 0.5, 0.4878], ["Ga", 0.6667, 0.8333, 0.4878], ["Ga", 0.5, 0.0, 0.4878], ["Ga", 0.6667, 0.3333, 0.4878], ["Ga", 0.8333, 0.6667, 0.4878], ["Ga", 0.8333, 0.1667, 0.4878], ["N", 0.1667, 0.6667, 0.4741], ["N", 0.3333, 1.0, 0.4741], ["N", 0.1667, 0.1667, 0.4741], ["N", 0.3333, 0.5, 0.4741], ["N", 0.5, 0.8333, 0.4741], ["N", 0.5, 0.3333, 0.4741], ["N", 0.6667, 0.6667, 0.4741], ["N", 0.8333, 1.0, 0.4741], ["N", 0.6667, 0.1667, 0.4741], ["N", 0.8333, 0.5, 0.4741], ["N", 0.0, 0.8333, 0.4741], ["N", 1.0, 0.3333, 0.4741], ["Ga", 0.1667, 0.6667, 0.4324], ["Ga", 0.3333, 1.0, 0.4324], ["Ga", 0.1667, 0.1667, 0.4324], ["Ga", 0.3333, 0.5, 0.4324], ["Ga", 0.5, 0.8333, 0.4324], ["Ga", 0.5, 0.3333, 0.4324], ["Ga", 0.6667, 0.6667, 0.4324], ["Ga", 0.8333, 1.0, 0.4324], ["Ga", 0.6667, 0.1667, 0.4324], ["Ga", 0.8333, 0.5, 0.4324], ["Ga", 0.0, 0.8333, 0.4324], ["Ga", 1.0, 0.3333, 0.4324], ["N", 0.0, 0.5, 0.4187], ["N", 0.1667, 0.8333, 0.4187], ["N", 0.0, 0.0, 0.4187], ["N", 0.1667, 0.3333, 0.4187], ["N", 0.3333, 0.6667, 0.4187], ["N", 0.3333, 0.1667, 0.4187], ["N", 0.5, 0.5, 0.4187], ["N", 0.6667, 0.8333, 0.4187], ["N", 0.5, 0.0, 0.4187], ["N", 0.6667, 0.3333, 0.4187], ["N", 0.8333, 0.6667, 0.4187], ["N", 0.8333, 0.1667, 0.4187], ["Ga", 0.0, 0.5, 0.377], ["Ga", 0.1667, 0.8333, 0.377], ["Ga", 0.0, 0.0, 0.377], ["Ga", 0.1667, 0.3333, 0.377], ["Ga", 0.3333, 0.6667, 0.377], ["Ga", 0.3333, 0.1667, 0.377], ["Ga", 0.5, 0.5, 0.377], ["Ga", 0.6667, 0.8333, 0.377], ["Ga", 0.5, 0.0, 0.377], ["Ga", 0.6667, 0.3333, 0.377], ["Ga", 0.8333, 0.6667, 0.377], ["Ga", 0.8333, 0.1667, 0.377], ["N", 0.1667, 0.6667, 0.3633], ["N", 0.3333, 1.0, 0.3633], ["N", 0.1667, 0.1667, 0.3633], ["N", 0.3333, 0.5, 0.3633], ["N", 0.5, 0.8333, 0.3633], ["N", 0.5, 0.3333, 0.3633], ["N", 0.6667, 0.6667, 0.3633], ["N", 0.8333, 1.0, 0.3633], ["N", 0.6667, 0.1667, 0.3633], ["N", 0.8333, 0.5, 0.3633], ["N", 0.0, 0.8333, 0.3633], ["N", 1.0, 0.3333, 0.3633], ["H", 0.3333, 1.0, 0.3415], ["H", 0.1667, 0.1667, 0.3415], ["H", 0.3333, 0.5, 0.3415], ["H", 0.5, 0.8333, 0.3415], ["H", 0.6667, 0.6667, 0.3415], ["H", 0.6667, 0.1667, 0.3415], ["H", 0.8333, 0.5, 0.3415], ["H", 0.0, 0.8333, 0.3415], ["H", 1.0, 0.3333, 0.3415], ["Ga", 0.987, 0.4948, 0.9995], ["Ga", 0.1601, 0.8334, 0.0022], ["Ga", 0.9976, 0.999, 0.9978], ["Ga", 0.153, 0.3326, 0.9975], ["Ga", 0.3271, 0.6655, 0.002], ["Ga", 0.3248, 0.1689, 0.9999], ["Ga", 0.493, 0.5034, 0.9993], ["Ga", 0.6608, 0.8333, 0.0013], ["Ga", 0.4914, 0.9995, 0.0003], ["Ga", 0.6602, 0.3319, 0.9999], ["Ga", 0.833, 0.6711, 0.0009], ["Ga", 0.8239, 0.162, 0.9992], ["N", 0.1584, 0.6632, 0.0133], ["N", 0.3269, 0.002, 0.0139], ["N", 0.1598, 0.1702, 0.0131], ["N", 0.3231, 0.4961, 0.0132], ["N", 0.4946, 0.8331, 0.0147], ["N", 0.4943, 0.3368, 0.0129], ["N", 0.6637, 0.6681, 0.0132], ["N", 0.8296, 0.9978, 0.0131], ["N", 0.6602, 0.1662, 0.0139], ["N", 0.8245, 0.5006, 0.0138], ["N", 0.996, 0.8337, 0.0152], ["N", 0.9888, 0.3294, 0.0133], ["Ga", 0.1651, 0.6657, 0.0553], ["Ga", 0.333, 0.0009, 0.0555], ["Ga", 0.1654, 0.1674, 0.0546], ["Ga", 0.3314, 0.4982, 0.055], ["Ga", 0.4997, 0.8339, 0.0559], ["Ga", 0.4994, 0.334, 0.0548], ["Ga", 0.6666, 0.6668, 0.0553], ["Ga", 0.8338, 0.0001, 0.0549], ["Ga", 0.6665, 0.1669, 0.0552], ["Ga", 0.8322, 0.5, 0.0553], ["Ga", 0.9993, 0.8339, 0.0559], ["Ga", 0.9989, 0.3324, 0.0548], ["N", 0.0, 0.5, 0.0691], ["N", 0.1667, 0.8333, 0.0691], ["N", 0.0, 0.0, 0.0691], ["N", 0.1667, 0.3333, 0.0691], ["N", 0.3333, 0.6667, 0.0691], ["N", 0.3333, 0.1667, 0.0691], ["N", 0.5, 0.5, 0.0691], ["N", 0.6667, 0.8333, 0.0691], ["N", 0.5, 0.0, 0.0691], ["N", 0.6667, 0.3333, 0.0691], ["N", 0.8333, 0.6667, 0.0691], ["N", 0.8333, 0.1667, 0.0691], ["Ga", 0.0, 0.5, 0.1108], ["Ga", 0.1667, 0.8333, 0.1108], ["Ga", 0.0, 0.0, 0.1108], ["Ga", 0.1667, 0.3333, 0.1108], ["Ga", 0.3333, 0.6667, 0.1108], ["Ga", 0.3333, 0.1667, 0.1108], ["Ga", 0.5, 0.5, 0.1108], ["Ga", 0.6667, 0.8333, 0.1108], ["Ga", 0.5, 0.0, 0.1108], ["Ga", 0.6667, 0.3333, 0.1108], ["Ga", 0.8333, 0.6667, 0.1108], ["Ga", 0.8333, 0.1667, 0.1108], ["N", 0.1667, 0.6667, 0.1245], ["N", 0.3333, 1.0, 0.1245], ["N", 0.1667, 0.1667, 0.1245], ["N", 0.3333, 0.5, 0.1245], ["N", 0.5, 0.8333, 0.1245], ["N", 0.5, 0.3333, 0.1245], ["N", 0.6667, 0.6667, 0.1245], ["N", 0.8333, 1.0, 0.1245], ["N", 0.6667, 0.1667, 0.1245], ["N", 0.8333, 0.5, 0.1245], ["N", 0.0, 0.8333, 0.1245], ["N", 1.0, 0.3333, 0.1245], ["Ga", 0.1667, 0.6667, 0.1662], ["Ga", 0.3333, 1.0, 0.1662], ["Ga", 0.1667, 0.1667, 0.1662], ["Ga", 0.3333, 0.5, 0.1662], ["Ga", 0.5, 0.8333, 0.1662], ["Ga", 0.5, 0.3333, 0.1662], ["Ga", 0.6667, 0.6667, 0.1662], ["Ga", 0.8333, 1.0, 0.1662], ["Ga", 0.6667, 0.1667, 0.1662], ["Ga", 0.8333, 0.5, 0.1662], ["Ga", 0.0, 0.8333, 0.1662], ["Ga", 1.0, 0.3333, 0.1662], ["N", 0.0, 0.5, 0.1799], ["N", 0.1667, 0.8333, 0.1799], ["N", 0.0, 0.0, 0.1799], ["N", 0.1667, 0.3333, 0.1799], ["N", 0.3333, 0.6667, 0.1799], ["N", 0.3333, 0.1667, 0.1799], ["N", 0.5, 0.5, 0.1799], ["N", 0.6667, 0.8333, 0.1799], ["N", 0.5, 0.0, 0.1799], ["N", 0.6667, 0.3333, 0.1799], ["N", 0.8333, 0.6667, 0.1799], ["N", 0.8333, 0.1667, 0.1799], ["Ga", 0.0, 0.5, 0.2216], ["Ga", 0.1667, 0.8333, 0.2216], ["Ga", 0.0, 0.0, 0.2216], ["Ga", 0.1667, 0.3333, 0.2216], ["Ga", 0.3333, 0.6667, 0.2216], ["Ga", 0.3333, 0.1667, 0.2216], ["Ga", 0.5, 0.5, 0.2216], ["Ga", 0.6667, 0.8333, 0.2216], ["Ga", 0.5, 0.0, 0.2216], ["Ga", 0.6667, 0.3333, 0.2216], ["Ga", 0.8333, 0.6667, 0.2216], ["Ga", 0.8333, 0.1667, 0.2216], ["N", 0.1667, 0.6667, 0.2353], ["N", 0.3333, 1.0, 0.2353], ["N", 0.1667, 0.1667, 0.2353], ["N", 0.3333, 0.5, 0.2353], ["N", 0.5, 0.8333, 0.2353], ["N", 0.5, 0.3333, 0.2353], ["N", 0.6667, 0.6667, 0.2353], ["N", 0.8333, 1.0, 0.2353], ["N", 0.6667, 0.1667, 0.2353], ["N", 0.8333, 0.5, 0.2353], ["N", 0.0, 0.8333, 0.2353], ["N", 1.0, 0.3333, 0.2353], ["H", 0.3333, 1.0, 0.2571], ["H", 0.1667, 0.1667, 0.2571], ["H", 0.3333, 0.5, 0.2571], ["H", 0.5, 0.8333, 0.2571], ["H", 0.6667, 0.6667, 0.2571], ["H", 0.6667, 0.1667, 0.2571], ["H", 0.8333, 0.5, 0.2571], ["H", 0.0, 0.8333, 0.2571], ["H", 1.0, 0.3333, 0.2571], ["Si", 0.8363, 0.4552, 0.6495], ["O", 0.6754, 0.8947, 0.6418], ["Si", 0.0089, 0.8385, 0.9478], ["O", 0.1296, 0.8268, 0.7665], ["Si", 0.0261, 0.2903, 0.7351], ["O", 0.3379, 0.0021, 0.7138], ["O", 0.2591, 0.2782, 0.8063], ["O", 0.4443, 0.4479, 0.8684], ["O", 0.3601, 0.9455, 0.905], ["O", 0.3097, 0.371, 0.9132], ["O", 0.9428, 0.4654, 0.9618], ["O", 0.2495, 0.7343, 0.7205], ["Sc", 0.5079, 0.8916, 0.876], ["O", 0.8367, 0.2938, 0.8491], ["O", 0.7036, 0.1473, 0.7912], ["Si", 0.0313, 0.666, 0.8985], ["Si", 0.0976, 0.6887, 0.659], ["Sc", 0.8435, 0.0651, 0.8999], ["O", 0.3567, 0.5735, 0.7054], ["Sc", 0.7584, 0.5021, 0.9371], ["N", 0.9625, 0.6056, 0.6324], ["O", 0.5309, 0.9147, 0.8222], ["O", 0.1671, 0.644, 0.8164], ["O", 0.2711, 0.1123, 0.766], ["O", 0.1938, 0.1465, 0.6796], ["Sc", 0.4779, 0.1701, 0.9397], ["O", 0.8811, 0.3396, 0.6428], ["Sc", 0.9186, 0.6228, 0.7694], ["O", 0.3357, 0.708, 0.8615], ["O", 0.6431, 0.3254, 0.9604], ["O", 0.053, 0.7718, 0.6815], ["N", 0.2005, 0.0162, 0.8674], ["Sc", 0.4519, 0.22, 0.7286], ["Sc", 0.4491, 0.9081, 0.728], ["O", 0.6413, 0.9888, 0.9149], ["O", 0.3794, 0.3556, 0.754], ["Si", 0.8837, 0.8699, 0.7925], ["N", 0.1266, 0.5597, 0.6738], ["O", 0.6155, 0.8311, 0.9595], ["N", 0.4278, 0.2104, 0.9], ["Sc", 0.4811, 0.54, 0.7363], ["O", 0.6476, 0.9382, 0.7372], ["O", 0.5491, 0.4307, 0.7143], ["O", 0.8056, 0.4164, 0.7717], ["Sc", 0.169, 0.1918, 0.9377], ["N", 0.0241, 0.8134, 0.9116], ["N", 0.1299, 0.4553, 0.8632], ["Si", 0.1791, 0.9692, 0.7851], ["N", 0.0529, 0.9888, 0.8016], ["O", 0.4849, 0.061, 0.8605], ["N", 0.8961, 0.9417, 0.6822], ["Sc", 0.332, 0.5279, 0.8818], ["O", 0.3267, 0.1793, 0.9604], ["Sc", 0.3357, 0.8249, 0.8066], ["O", 0.8969, 0.5167, 0.9086], ["O", 0.5008, 0.5586, 0.9617], ["Si", 0.2088, 0.5839, 0.7069], ["O", 0.1741, 0.3053, 0.6384], ["Si", 0.451, 0.3749, 0.8981], ["Si", 0.0472, 0.9469, 0.8866], ["Sc", 0.0226, 0.8012, 0.834], ["O", 0.1176, 0.3226, 0.958], ["O", 0.15, 0.6414, 0.9169], ["O", 0.6683, 0.6233, 0.6636], ["O", 0.8911, 0.8818, 0.6271], ["Si", 0.8498, 0.9837, 0.8459], ["O", 0.034, 0.0654, 0.9058], ["Sc", 0.0267, 0.4306, 0.9297], ["O", 0.414, 0.4021, 0.6586], ["O", 0.4311, 0.8777, 0.7697], ["N", 0.8742, 0.7173, 0.801], ["O", 0.4846, 0.8995, 0.6828], ["Sc", 0.1227, 0.8443, 0.7233], ["O", 0.1448, 0.8238, 0.962], ["Sc", 0.1523, 0.1385, 0.8352], ["Si", 0.3613, 0.0605, 0.881], ["Si", 0.8477, 0.9653, 0.6506], ["O", 0.6008, 0.1916, 0.7443], ["O", 0.1095, 0.2488, 0.7586], ["O", 0.9115, 0.6919, 0.7305], ["Si", 0.5127, 0.8688, 0.6506], ["O", 0.4548, 0.6896, 0.9135], ["O", 0.0787, 0.9985, 0.7233], ["Sc", 0.598, 0.4108, 0.6753], ["O", 0.4978, 0.2077, 0.6837], ["Sc", 0.6667, 0.1308, 0.8356], ["O", 0.7794, 0.1093, 0.9611], ["O", 0.8709, 0.2429, 0.7467], ["Sc", 0.4865, 0.6079, 0.6702], ["N", 0.4845, 0.9909, 0.9596], ["O", 0.5023, 0.9965, 0.6351], ["O", 0.5975, 0.4698, 0.9151], ["Sc", 0.6249, 0.9346, 0.785], ["O", 0.3178, 0.1526, 0.6353], ["N", 0.9848, 0.1576, 0.8503], ["Si", 0.747, 0.2563, 0.7633], ["O", 0.6647, 0.7179, 0.7143], ["O", 0.1088, 0.4613, 0.7297], ["Sc", 0.0283, 0.3264, 0.6657], ["Sc", 0.2934, 0.8138, 0.9377], ["O", 0.9035, 0.1257, 0.6384], ["O", 0.6813, 0.3915, 0.6341], ["Sc", 0.8365, 0.7159, 0.6929], ["Si", 0.4766, 0.6748, 0.947], ["O", 0.829, 0.8874, 0.7607], ["Si", 0.9758, 0.3016, 0.8624], ["N", 0.0673, 0.6838, 0.8639], ["N", 0.9234, 0.8901, 0.8599], ["N", 0.0238, 0.2199, 0.7025], ["Si", 0.2743, 0.2513, 0.6539], ["O", 0.792, 0.9239, 0.8127], ["O", 0.8094, 0.4924, 0.681], ["N", 0.0206, 0.9875, 0.959], ["O", 0.3403, 0.677, 0.9619], ["N", 0.7174, 0.9885, 0.8636], ["Si", 0.0393, 0.0725, 0.6987], ["Si", 0.245, 0.2495, 0.7728], ["Si", 0.6862, 0.8163, 0.7416], ["O", 0.9397, 0.2713, 0.899], ["O", 0.2186, 0.824, 0.6398], ["O", 0.5646, 0.7062, 0.7636], ["N", 0.4222, 0.6999, 0.6393], ["Si", 0.1642, 0.615, 0.8506], ["Sc", 0.376, 0.0247, 0.6707], ["O", 0.8646, 0.6926, 0.9604], ["Si", 0.6303, 0.9888, 0.949], ["O", 0.2605, 0.952, 0.8123]]}, "definitions": "The barrier for holes is the channel's valence edge less the insulator's, and that for electrons is the insulator's conduction edge less the channel's. By our own rule, the glass's valence edge passes over one filled level for every 20 anions, which in oxides usually puts it 0.2 to 0.7 eV under the highest, and with nitrogen can put it further. Its conduction edge passes over up to as many empty levels that are spread over fewer than ten atoms.", "run_times": ["r²SCAN and HSE06 on the channel's crystal (4 atoms): 11 s on 16 vCPUs (Intel Xeon).", "melt, quench and vibrations of the glass with PET-MAD, 6 runs (114 atoms): 1,713 to 3,330 s each on 4 vCPUs (AMD EPYC, Intel Xeon).", "r²SCAN relaxation of the glass in the DFT code, 6 runs (114 atoms): 130 to 407 s each on 16 vCPUs (AMD EPYC).", "levels of the glass in the DFT code, once with HSE06 and twice with dielectric-dependent PBE0, 6 runs (114 atoms): 219 to 658 s each on 16 vCPUs (AMD EPYC, Intel Xeon).", "melt and quench of the insulator on the channel with PET-MAD, 10 runs (295 atoms): 896 to 2,031 s each on 16 vCPUs (AMD EPYC, Intel Xeon).", "r²SCAN relaxation of the stack in the DFT code, 10 runs (385 atoms): 502 to 906 s each on 16 vCPUs (Intel Xeon)."]}